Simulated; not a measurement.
{"formula": "CaSc2O4", "space_group": "Cmcm", "property": "point defect", "of": {"defect": "interstitial Ca"}, "method": {"name": "HSE06 supercell at one k-point, with the atoms held where r²SCAN left them after a search in PBEsol, and corrected for its size", "program": "VASP 6.6.1, with our DFT code for the band gap and the permittivities, and pydefect 0.10.1 for the correction"}, "notes": ["Charges from +2 to 0 were calculated, in a supercell of 98 atoms whose images lie 10.3 Å apart. There, at one mean-value k-point, away from Γ, VASP relaxed six defect structures with PBEsol, and then, with r²SCAN, the best at each charge that the defect held. A relaxation stops, often at its first step in the second functional, once it is predicted to gain under 4 meV more in the first or 8 meV in the second, and that gain is counted. One that runs out of steps may have up to 50 meV left. The size correction (after Kumagai and Oba) uses a static permittivity of 18 to 23 by axis.", "The remaining notes are on the crystal's structure and ground state.", "The gap in r²SCAN is typically 20 to 30% too narrow, by our tests."], "caution": "Some of these results are doubtful; see the notes after them.", "structure": {"cell": {"a": 3.111, "b": 10.277, "c": 10.363}, "sites": [["Ca", "4c", 0, 0.1121, 0.25], ["Sc", "8f", 0, 0.3663, 0.0724], ["O", "4a", 0, 0, 0], ["O", "4c", 0, 0.4505, 0.25], ["O", "8f", 0, 0.2657, 0.61]], "relaxed_in": "r²SCAN", "starting_structure": "a calculated one from the Alexandria database"}, "values": {"host_band_gap_eV": 4.49, "stable_charges": [2, 1, 0], "further_charges_may_be_stable": true, "transition_levels": [{"charges": "+2/+1", "above_valence_band_eV": 4.37, "below_conduction_band_eV": 0.12, "kind": "shallow donor"}, {"charges": "+1/0", "above_valence_band_eV": 4.46, "below_conduction_band_eV": 0.03, "kind": "shallow donor"}]}, "ground_state": {"method": "r²SCAN", "program": "our DFT code", "energy_above_hull_meV_per_atom": 16, "magnetic_order": "none"}, "notes_on_the_results": {"notes": ["VASP then ran HSE06 on two of the defect's structures and on the perfect cell, with the atoms held. Those are the states that were stable in r²SCAN or might become so, and the hybrid hasn't tested any other charge. The valence-band top is the perfect cell's highest level, moved by r²SCAN's step from its k-point to the true top, and the gap of 4.5 eV is HSE06's by our DFT code.", "As the Fermi level rises through the gap, the defect's charge goes from +2 to +1, then 0. (+2/+1) is shallow: no deeper state of its electron was found, and a hydrogen-like model with a calculated band mass of 0.88 free-electron masses binds it by roughly 0.12 eV. (+1/0) is shallow: no deeper state of its electron was found, and a hydrogen-like model with a calculated band mass of 0.88 free-electron masses binds it by roughly 0.029 eV. No negative state was found to be stable in the gap.", "Counting from the valence-band top, the study from r²SCAN's energies, in the same gap, has (+2/+1) shallow, about 0.12 eV from the conduction-band bottom by a hydrogen-like model; (+1/0) shallow, about 0.029 eV from the conduction-band bottom by a hydrogen-like model.", "At a charge of +2, it has 6 O at 2.17 to 2.43 Å and 1 Sc at 2.63 Å, and one Sc atom has moved 2.4 Å away from it.", "In HSE06 some of the charge is in a band at a charge of +1, so that state is left out.", "No run was made at a negative charge, since the search stops where PBEsol shows no level of the defect's own for more electrons, so such a state isn't ruled out.", "These further numbers aren't settled. A state at a charge of +1 isn't counted, since some of the charge is in a band. If it is counted, then by HSE06's own states, at +2 and +1, (+2/+1) lies 0.09 eV below the conduction-band bottom. The energy of so spread an electron depends on the cell. At its one k-point, the perfect crystal's lowest empty level lies 0.26 eV above the conduction-band bottom, and the electron gains up to 0.11 eV by exchange with itself.", "Only its likeliest places were calculated, so a lower one may have been missed. At a charge of +2 it has pushed one Sc so far that it may have taken that atom's site, and left that atom as the interstitial. The two may then cost less apart. Only the nearest neighbours are listed, so longer bonds may be left out.", "A shallow level's depth isn't the hybrid's own, since the model takes its mass and permittivity from the study in r²SCAN. HSE06 often makes so wide a gap too narrow, by a few tenths of an eV or, in the widest, by over 2 eV, so levels may lie further from one edge or both than is given, and one just inside the true gap may be missed.", "The remaining notes are on the crystal's structure and ground state.", "The crystal lies 16 meV per atom above another structure of this formula, a measured one (COD 1528585) in space group Pnma."], "on_the_method": {"known_error": "This sort of defect wasn't checked systematically, but donors' levels deeper than 0.1 eV were 0.3 eV from measured ones on average, and anion vacancies' 0.5 eV."}}, "run_times": {"this_property": ["Our DFT code, r²SCAN single point (14 atoms, 80 k-points): 13 s on 4 vCPUs (AMD EPYC).", "Our DFT code, HSE06 single point (14 atoms, 48 k-points): 42 s on 16 vCPUs (AMD EPYC).", "Our DFT code, r²SCAN single point with band energies (14 atoms, 108 k-points, bands at 4 k-points): 12 s on 4 vCPUs (AMD EPYC).", "Our DFT code, r²SCAN DFPT Γ-point phonons, permittivity and Born charges with their ground state (14 atoms, 80 k-points, further k-points of its own for the field's response): 26 s on 16 vCPUs (AMD EPYC).", "pydefect, finite-size charge corrections, 8 runs: 2 to 3 s each on 4 vCPUs (AMD EPYC), summing to 20 s.", "Its runs, timed or not, include those on the perfect crystal, and the semilocal search for the defect's structures."]}}